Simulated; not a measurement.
{"title": "Selective deposition: AlMe₃ [trimethylaluminium] on a layer of the inhibitor AcOH [acetic acid] on bare Ru(0001)", "layer": {"each_molecule_binds_by": "AcOH → C₂H₃O₂* + ½ H₂", "molecules_in_the_full_cell": 12, "molecules_per_nm2": 7.6, "note": "The layer is taken as given here, whether or not it would form and last at a process's temperature."}, "notation": "A star marks what is bound to the surface, and an inhibitor's group is written as its formula in square brackets.", "series": [{"series": "Selective deposition: AlMe₃ [trimethylaluminium] on a layer of AcOH [acetic acid] on each surface", "what_changes": "the surface"}, {"series": "Selective deposition: each precursor on a layer of AcOH [acetic acid] on bare Ru(0001)", "what_changes": "the precursor"}, {"series": "Selective deposition: AlMe₃ [trimethylaluminium] on a layer of each inhibitor on bare Ru(0001)", "what_changes": "the inhibitor"}], "method": {"slab": "The slab was cut from the bulk crystal, with 4 atomic layers. The lowest 2 are held at the bulk's places. Its pattern was then repeated in a wider cell. Learned potentials proposed the layer's packing. For this record DFT relaxed all but the 50 held atoms of the slab's 184 (Ru₁₀₀C₂₄H₃₆O₂₄), in a periodic cell of 13.49 by 13.49 Å at 120° (1.57 nm²) that is 27.5 Å high. Those atoms and that height are the full layer's.", "dft": "Plane-wave PAW DFT, with a cutoff of 540 eV (around which the plane waves fade out), a 2×2 mesh of k-points shifted from Γ by 0.5 and 0.5 of a step, Gaussian smearing of 0.2 eV and a dipole correction. Each gas is one molecule in a box, at the same cutoff. Structures were converged on r²SCAN+rVV10's own forces, to 0.05 eV/Å, or at worst 0.1, unless a doubt says otherwise, by our optimiser, in which a learned potential only chooses the next point. Each energy is then a single point with a search for lower electronic states, magnetic ones included. The values in optB88-vdW and rev-vdW-DF2 are such single points on r²SCAN+rVV10's structures, and not those methods' own minima or saddles.", "search": "The structures were proposed by the potential PET-MAD (PET-MAD-S 1.6, learned from r²SCAN without spin), with D3(BJ) added. For binding, the whole precursor was dropped on the layer from up to 28 starts, and the lowest were briefly annealed with the layer. A reaction's own start counts as bound too, unless the potential's way in to it has a hump that would hinder it. A lower start behind such a hump is noted, or listed as a reaction if it binds by over 1.8 eV. Each search's energies count from the lowest, in DFT, of a few forms of the layer alone, among them any lower one that it had itself made. These reactions were searched, unless a note says otherwise: the sort that is fastest on the clean face and up to two others, at the roomiest places that the layer leaves, and the likeliest of a few sorts of attack on the inhibitor. For each, the precursor was lowered into the layer from up to 28 starts, held with its bonds half made, and annealed. The lowest structures were climbed to saddles, or scanned along those bonds. Where the top was low, the precursor was also drawn back out by stages, to look for a higher point on its way in. DFT then converged the best path's top and its products, but didn't follow the path between them. A saddle has a negative curvature in DFT along the reacting bonds, and may have soft unstable motions besides. Where none was reached, the top is a structure that springs held, without the springs' energy, which can lie above or below the true saddle. Where the way in has a top too, the values are for the one whose free energy at 500 K is estimated to be higher, and each rate takes whichever is higher by its own method and temperature. One search or more was repeated with springs that keep the face's reacting atoms or the attacked inhibitor in place, as its first path had strayed. That can also bar a real path, such as one that pulls an atom out of the face. Where DFT's top came out low enough for the way in to matter, that way was searched again, and its hump is given if DFT has it over 0.1 eV above the top. A second learned potential also annealed some of the best structures, and its structure is used where DFT found that clearly lower. A lower pose or path, or another reaction altogether, may exist.", "states": "All of these are r²SCAN+rVV10's, unless a key names another method. An atom's number is its place in the cell, and a bonded neighbour is any atom within about 1.3 times the sum of the covalent radii, which at a saddle can be a mere contact. Energies count from the surface before the step, with any arriving gas far away. The dipole is the whole cell's, and is positive where its positive end is on top. The room above a site is the mean distance to the inhibitors' nearest heavy atom from points 1.5, 3 and 4.5 Å above it, each counted up to 6 Å. Positions are those of the precursor and the atoms that hold it, with the vacuum along +z.", "rates": "Rates are by transition-state theory, from each named method's energies on r²SCAN+rVV10's structures, with a value for each temperature. The spread is the range of the methods' logarithms. rev-vdW-DF2 and optB88-vdW are close kin, so their agreement shows little. Gases are ideal, with their translation, rigid rotation, symmetry number and spin. Estimated vibrations come from a rule of ours, which turns a gas's rigid motions into soft vibrations and is fitted to calculated ones, so their prefactors are only typical ones. On 919 calculated states, most of them outside that fit, it misses the free energy's thermal part by 12% on average (about 13-fold in a rate at 280 °C), and by far more with bulky ligands, so it's shifted to match a like calculated state where there is one. For a bulky precursor that is bonded or reacting on an insulator's layer, that shift instead comes from fits of ours to how tightly its structure is held, made on about 4,000 calculated states. With each face left out in turn, they miss those states' thermal part by 5% on average (about threefold in a rate at 250 °C). They're less sure in the most crowded states, and at a top that is no saddle. On a conductor's layer the same fits are used, and are less sure, since they were made on insulators. They're corrected there by half of their mean miss on the clean face, for that precursor or else for others. Every site is taken to cover 0.2 nm², to match the calculated one, to ignore its neighbours and to trap each molecule that strikes it while it's empty. Desorption follows from that by detailed balance. “At once” marks a constant over kT/h, about 10¹³ s⁻¹, where this theory fails and no spread is given. A reaction's rate is how fast an unreacted site is converted for good, if that were its only reaction. A product can fall back until its by-product leaves, or until a further step uses it up, which is assumed to take a second. Only the time that a site spends unreacted is counted, so a rate can exceed that step's. An H atom that splits off an arriving molecule on a metal is assumed not to return. The rate includes the wait for a molecule, so it can't exceed the collisions, and methods that all reach that limit may still differ on the barrier. Tunnelling, other conformers and a weakly bound molecule's free gliding are left out, so the spread isn't the whole error. These are single steps on an ideal face, and not rates of growth."}, "known_errors": ["This method's transition states missed our check against measurements: r²SCAN+rVV10 put 18 of 19, mostly of small molecules on silicon and metals, lower against the gas than experiments do, and was off by 0.38 eV on average (76% of their mean size, or 3.7 decades in a rate at 250 °C), and rev-vdW-DF2 by 0.30 eV (59%). A second check judged r²SCAN+rVV10's mean errors by pass marks that we fixed beforehand. Its measurements are mostly of small molecules, and its desorptions mostly of weakly bound ones, near 200 K. The 55 free-energy barriers to desorption from metals were 22% off, mostly too high, which passes, but is no better than guessing one value for all (rev-vdW-DF2 was 30% off, mostly too low, and misses). Without Au and Ag r²SCAN+rVV10's error is 32%, which would miss. The 31 on bare oxides and graphite were 18% off, which passes (rev-vdW-DF2 was 29% off, and misses). The 20 prefactors of desorption were 1.5 decades off, mostly too high, which only just passes, but is no better than guessing one value for all. The 16 free-energy barriers to a first reaction on metals were 26% off, mostly too low, which misses (rev-vdW-DF2 was 26% off, mostly too low, and misses). The 14 free-energy barriers to a layer's decomposition on metals were 51% off, mostly too high, which misses, and is no better than guessing one value for all (rev-vdW-DF2 was 50% off, and misses). The worst was four times too high, in a perfect layer that left its fragments no free site, and 3 more layers gave no value. The 10 chances that a precursor reacts at a collision were 4.2 decades off, too high in 8, which misses, and is no better than guessing one value for all (rev-vdW-DF2 was 4.0 decades off, too high in 8, and misses). About half of those references are our estimates from the dose that saturates a face, whereas the calculation is for its best site. The 12 chances that H₂ or CH₄ reacts at a collision with a metal were 1.6 decades off, too high in 12, which passes (rev-vdW-DF2 was 1.0 decades off, too high in 10, and passes). The 43 full layers' densities were 27% off, which misses. On metals the outcome was right for 42 of 43 molecules that react on heating, and 18 of 27 that leave whole, which misses. Another 5 of its slowest cases hadn't ended. No rate was checked for a precursor of Mo, Ru or Hf, on a native oxide, or for any precursor on a layer.", "The layer is one packing in a small periodic cell, on an ideal slab, and a missing molecule repeats in every cell. A real layer has a range of gaps, and boundaries and dirt, and can spread aside to make room. A co-reactant can also change it, as by hydrolysing a silane's remaining ligands. So these numbers don't say whether a real film grows. No barrier in a layer has been checked against a measurement.", "Forty cases on layers were searched again, from another seed and with twice the effort. In r²SCAN+rVV10, 76 bound states moved by 0.06 eV on average (5% of the binding), and three were lower by 0.2 to 0.9 eV. 126 reactions' tops moved by 0.15 eV (13% of their mean distance from the gas's level): 12 were lower by 0.2 to 1.3 eV, and 14 higher by 0.2 to 1.0. So the fastest rate at 250 °C moved over a hundredfold on 17 of 75 faces. Both searches share their potentials and their rules for sites, and can miss the same path.", "Outside the rates, energies are electronic ones, extrapolated to no smearing, with no zero-point, thermal or entropy terms and no spin–orbit coupling. They hold for this slab and coverage, and the slab's size wasn't varied for this case.", "These are calculated steps on ideal slabs, and no forecast of whether or where a film grows, even where the methods agree. A rule that we built on such steps called 22 of 50 published cases of selective deposition rightly (44%), where always saying “no selectivity” gets 25."], "on_the_full_layer": {"the_layer_alone": {"room_above_the_roomiest_site_Å": 2.2, "work_function_eV": 3.01, "dipole_e_Å": 1.8}, "binding": {"doubts": ["Some of these results are doubtful; see the notes after them."], "value": {"quantity": "adsorption energy of the whole precursor, which is negative where it binds", "eV": {"r²SCAN+rVV10": -0.83, "optB88-vdW": -0.77, "rev-vdW-DF2": -0.62}, "agreement": "The slab's 3 methods with dispersion agree on the sign, and span 0.21 eV, or 25% of r²SCAN+rVV10's value."}, "held_by": "bonding of its Al to an inhibitor's O", "shortest_distances_Å": {"its Al to an inhibitor's O": 1.88}, "height_of_its_Al_above_the_undisturbed_layer's_highest_heavy_atom_Å": 1.9, "bader_charge_of_the_bound_molecule_e": 0.02, "notes_on_the_results": {"doubts": ["The search moved inhibitors by up to 2.4 Å across the face, and the energies include that. No barrier to those moves was calculated, so the layer may block more than this shows."]}}, "reactions": [{"sort": "scission of its Al–Me bond", "equation": "AlMe₃ → AlMe₂* + Me*"}, {"sort": "scission of one of its C–H bonds", "equation": "AlMe₃ → C₃H₈Al* + H*, by C–H scission"}, {"sort": "an attack at the O that anchors the inhibitor, with a ligand going to the face's Ru", "equation": "[C₂H₃O₂]* + AlMe₃ → Me* + [C₂H₃O₂]AlMe₂*", "outcome": "DFT converged a saddle, which in the learned potential leads from the whole precursor to the products. On the way in between the inhibitors, the potential found no hump that lay above both its own top of the reaction and a level 1.1 eV under the gas.", "doubts": ["Some of these results are doubtful; see the notes after them."], "values": [{"quantity": "energy of the saddle, from the layer and the gas apart", "eV": {"r²SCAN+rVV10": 0.72, "optB88-vdW": 0.96, "rev-vdW-DF2": 1.1}, "agreement": "The slab's 3 methods with dispersion agree on the sign, and span 0.38 eV, or 53% of r²SCAN+rVV10's value."}, {"quantity": "barrier, from the bound precursor to the saddle", "eV": {"r²SCAN+rVV10": 1.55, "optB88-vdW": 1.74, "rev-vdW-DF2": 1.72}, "agreement": "The slab's 3 methods with dispersion span 0.19 eV, or 12% of r²SCAN+rVV10's value."}, {"quantity": "reaction energy with all the products on the surface, from the layer and the gas apart", "eV": {"r²SCAN+rVV10": -0.75, "optB88-vdW": -0.8, "rev-vdW-DF2": -0.7}, "agreement": "The slab's 3 methods with dispersion agree on the sign, and span 0.10 eV, or 13% of r²SCAN+rVV10's value."}], "states": [{"state": "the reaction's top", "energy_eV": 0.72, "lengths_Å": {"Al185–O111": 3.08, "Al185–C186": 2.12, "C186–Ru81": 3.49, "O111–Ru81": 2.16}, "height_of_its_Al_above_the_undisturbed_layer's_highest_heavy_atom_Å": 0.0, "bonded_neighbours_Å": {"Ru81": "O111 2.16, 9 Ru at 2.57 to 2.74", "O111": "C109 1.26, Ru81 2.16", "Al185": "O166 1.85, C194 1.99, C190 2.00, C186 2.12", "C186": "H188 1.08, H189 1.08, H187 1.08, Al185 2.12, Ru82 2.35"}, "bader_charges_e": {"Ru81": 0.21, "O111": -1.21, "Al185": 2.41, "C186": -0.76}, "work_function_eV": 3.47, "dipole_e_Å": 1.4}, {"state": "the products on the surface", "energy_eV": -0.75, "lengths_Å": {"Al185–O111": 1.79, "Al185–C186": 4.35, "C186–Ru81": 2.31, "O111–Ru81": 5.73}, "height_of_its_Al_above_the_undisturbed_layer's_highest_heavy_atom_Å": 1.5, "bonded_neighbours_Å": {"Ru81": "C186 2.31, 9 Ru at 2.55 to 2.75", "O111": "C109 1.31, Al185 1.79", "Al185": "O111 1.79, O166 1.84, C190 1.98, C194 1.98", "C186": "H187 1.11, H188 1.11, H189 1.11, Ru82 2.27, Ru77 2.31, Ru81 2.31"}, "bader_charges_e": {"Ru81": 0.14, "O111": -1.41, "Al185": 2.48, "C186": -0.42}, "work_function_eV": 4.12, "dipole_e_Å": 0.84}], "positions_Å": {"the reaction's top": "Ru81 10.82 3.15 12.34; Ru82 8.11 3.07 12.35; C109 11.48 4.57 14.92; O111 11.03 3.48 14.47; O166 10.07 0.79 15.35; Al185 9.17 2.01 16.43; C186 8.26 2.79 14.68; H187 9.13 3.42 14.55; H188 7.29 3.19 14.91; H189 8.30 1.74 14.43; C190 10.51 2.54 17.81; H191 11.56 2.71 17.55; H192 10.49 1.68 18.49; H193 10.17 3.38 18.42; C194 7.74 1.69 17.76; H195 8.11 1.03 18.56; H196 7.61 2.67 18.24; H197 6.76 1.34 17.47"}, "notes_on_the_results": {"doubts": ["Its product's acid group has another O that could also bond to the Al. That chelate wasn't searched for, and may be lower."]}}], "rates": {"celsius": [150, 250, 350], "gas_pressure_Pa": 10, "log10_collisions_with_a_site_per_second": [4.5, 4.4, 4.4], "the_whole_molecule": {"vibrations": "estimated", "entropy_of_adsorption_J_per_mol_K_at_250_C_and_1_bar": -193, "desorption": {"log10_prefactor_per_second_at_250_C": 18.3, "arrhenius_activation_energy_eV_at_250_C": {"r²SCAN+rVV10": 0.76, "rev-vdW-DF2": 0.55, "optB88-vdW": 0.71}, "log10_rate_constant_per_second": {"r²SCAN+rVV10": [9.2, 11.0, 12.1], "rev-vdW-DF2": [11.7, 13.0, "at once"], "optB88-vdW": [9.8, 11.5, 12.6], "spread": [2.5, 2.0, null]}}, "log10_share_of_sites_taken_if_it_did_not_react": {"r²SCAN+rVV10": [-4.7, -6.5, -7.7], "rev-vdW-DF2": [-7.2, -8.5, -9.4], "optB88-vdW": [-5.4, -7.0, -8.2], "spread": [2.5, 2.0, 1.7]}}, "reactions": [{"equation": "AlMe₃ → AlMe₂* + Me*"}, {"equation": "AlMe₃ → C₃H₈Al* + H*, by C–H scission"}, {"equation": "[C₂H₃O₂]* + AlMe₃ → Me* + [C₂H₃O₂]AlMe₂*, where the inhibitor's group is in square brackets", "vibrations": "estimated", "over_its_transition_state_from_the_bound_molecule": {"log10_prefactor_per_second_at_250_C": 10.0, "arrhenius_activation_energy_eV_at_250_C": {"r²SCAN+rVV10": 1.55, "rev-vdW-DF2": 1.73, "optB88-vdW": 1.74}, "log10_rate_constant_per_second": {"r²SCAN+rVV10": [-8.5, -5.0, -2.6], "rev-vdW-DF2": [-10.6, -6.7, -4.0], "optB88-vdW": [-10.7, -6.8, -4.1], "spread": [2.2, 1.8, 1.5]}}, "log10_reverse_rate_constant_per_second": {"r²SCAN+rVV10": [-5.5, -2.1, 0.1], "rev-vdW-DF2": [-9.4, -5.3, -2.6], "optB88-vdW": [-8.9, -5.0, -2.2], "spread": [3.9, 3.2, 2.7]}, "log10_chance_that_a_colliding_molecule_reacts_before_it_leaves": {"r²SCAN+rVV10": [-17.7, -15.9, -15.1], "rev-vdW-DF2": [-22.3, -19.6, -17.8], "optB88-vdW": [-20.6, -18.3, -16.7], "spread": [4.6, 3.7, 2.7]}, "log10_rate_per_site_per_second_if_it_were_the_only_reaction": {"r²SCAN+rVV10": [-13.2, -11.5, -10.7], "rev-vdW-DF2": [-17.8, -15.2, -13.4], "optB88-vdW": [-16.1, -13.8, -12.3], "spread": [4.6, 3.7, 2.7]}}]}}, "on_the_layer_with_one_molecule_missing": {"the_layer_alone": {"room_above_the_roomiest_site_Å": 2.9, "work_function_eV": 3.06, "dipole_e_Å": 1.76}, "binding": {"doubts": ["Some of these results are doubtful; see the notes after them."], "value": {"quantity": "adsorption energy of the whole precursor, which is negative where it binds", "eV": {"r²SCAN+rVV10": -0.69, "optB88-vdW": -0.75, "rev-vdW-DF2": -0.54}, "agreement": "The slab's 3 methods with dispersion agree on the sign, and span 0.21 eV, or 30% of r²SCAN+rVV10's value."}, "held_by": "bonding of its Al to an inhibitor's O", "shortest_distances_Å": {"its Al to an inhibitor's O": 1.86}, "height_of_its_Al_above_the_undisturbed_layer's_highest_heavy_atom_Å": 1.8, "bader_charge_of_the_bound_molecule_e": 0.01, "notes_on_the_results": {"doubts": ["The search moved inhibitors by up to 2.6 Å across the face, and the energies include that. No barrier to those moves was calculated, so the layer may block more than this shows."]}}, "reactions": [{"sort": "scission of its Al–Me bond", "equation": "AlMe₃ → AlMe₂* + Me*"}, {"sort": "scission of one of its C–H bonds", "equation": "AlMe₃ → C₃H₈Al* + H*, by C–H scission", "outcome": "DFT converged a saddle.", "doubts": ["Some of these results are doubtful; see the notes after them."], "values": [{"quantity": "energy of the saddle, from the layer and the gas apart", "eV": {"r²SCAN+rVV10": -0.45, "optB88-vdW": -0.14, "rev-vdW-DF2": -0.09}, "agreement": "The slab's 3 methods with dispersion agree on the sign, and span 0.36 eV, or 80% of r²SCAN+rVV10's value."}, {"quantity": "barrier, from the bound precursor to the saddle", "eV": {"r²SCAN+rVV10": 0.24, "optB88-vdW": 0.61, "rev-vdW-DF2": 0.46}, "agreement": "The slab's 3 methods with dispersion span 0.37 eV, or 154% of r²SCAN+rVV10's value."}, {"quantity": "that top less the same reaction's on the clean face, each from its own reactants apart, in its own cell and at its own best site, which needn't be the same one", "eV": {"r²SCAN+rVV10": 1.26, "optB88-vdW": 0.96, "rev-vdW-DF2": 1.2}, "agreement": "The slab's 3 methods with dispersion agree on the sign, and span 0.30 eV, or 24% of r²SCAN+rVV10's value."}, {"quantity": "reaction energy with all the products on the surface, from the layer and the gas apart", "eV": {"r²SCAN+rVV10": -1.17, "optB88-vdW": -0.82, "rev-vdW-DF2": -0.78}, "agreement": "The slab's 3 methods with dispersion agree on the sign, and span 0.39 eV, or 33% of r²SCAN+rVV10's value."}], "states": [{"state": "the reaction's top", "energy_eV": -0.45, "lengths_Å": {"C179–H180": 1.6, "H180–Ru91": 1.64, "C179–Ru92": 2.28}, "height_of_its_Al_above_the_undisturbed_layer's_highest_heavy_atom_Å": -0.4, "bonded_neighbours_Å": {"Ru91": "H180 1.64, C179 2.12, 9 Ru at 2.61 to 2.70", "Ru92": "H182 1.89, C179 2.28, 9 Ru at 2.53 to 2.74", "C179": "H181 1.13, H182 1.15, Ru91 2.12, Ru92 2.28, Ru96 2.35, Al178 2.17", "H180": "Ru91 1.64"}, "bader_charges_e": {"Ru91": 0.12, "Ru92": 0.12, "C179": -0.77, "H180": 0.03}, "work_function_eV": 3.4, "dipole_e_Å": 1.47}, {"state": "the products on the surface", "energy_eV": -1.17, "lengths_Å": {"C179–H180": 2.94, "H180–Ru91": 1.76, "C179–Ru92": 2.25}, "height_of_its_Al_above_the_undisturbed_layer's_highest_heavy_atom_Å": -0.6, "bonded_neighbours_Å": {"Ru91": "H180 1.76, C179 2.13, 9 Ru at 2.64 to 2.73", "Ru92": "H182 1.87, C179 2.25, 9 Ru at 2.53 to 2.74", "C179": "H181 1.14, H182 1.16, Al178 2.08, Ru91 2.13, Ru92 2.25, Ru96 2.28", "H180": "Ru91 1.76, Ru86 1.82"}, "bader_charges_e": {"Ru91": 0.25, "Ru92": 0.15, "C179": -0.88, "H180": -0.22}, "work_function_eV": 3.52, "dipole_e_Å": 1.37}], "positions_Å": {"the reaction's top": "Ru91 8.10 7.77 12.37; Ru92 5.44 7.80 12.23; Ru96 6.73 10.07 12.27; O138 5.35 6.72 15.99; Al178 6.77 7.82 16.01; C179 6.83 8.42 13.93; H180 8.24 7.67 14.00; H181 6.78 9.51 14.23; H182 5.83 7.87 14.08; C183 6.23 9.30 17.21; H184 5.42 8.98 17.88; H185 5.88 10.20 16.69; H186 7.06 9.59 17.85; C187 8.53 7.17 16.57; H188 9.12 8.09 16.64; H189 8.53 6.73 17.57; H190 9.06 6.52 15.88"}, "notes_on_the_results": {"doubts": ["Its saddle wasn't followed down to the reactants and the products.", "The search moved inhibitors by up to 2.1 Å across the face, and the energies include that. No barrier to those moves was calculated, so the layer may block more than this shows."]}}, {"sort": "an attack at the O that anchors the inhibitor, with a ligand going to the face's Ru", "equation": "[C₂H₃O₂]* + AlMe₃ → Me* + [C₂H₃O₂]AlMe₂*", "outcome": "DFT converged a saddle. On the way in between the inhibitors, the potential found no hump that lay above both its own top of the reaction and a level 1.1 eV under the gas.", "doubts": ["Some of these results are doubtful; see the notes after them."], "values": [{"quantity": "energy of the saddle, from the layer and the gas apart", "eV": {"r²SCAN+rVV10": -0.07, "optB88-vdW": 0.1, "rev-vdW-DF2": 0.26}, "agreement": "The slab's 3 methods with dispersion disagree on the sign, and span 0.33 eV, about a value near zero."}, {"quantity": "barrier, from the bound precursor to the saddle", "eV": {"r²SCAN+rVV10": 0.62, "optB88-vdW": 0.85, "rev-vdW-DF2": 0.8}, "agreement": "The slab's 3 methods with dispersion span 0.23 eV, or 37% of r²SCAN+rVV10's value."}, {"quantity": "reaction energy with all the products on the surface, from the layer and the gas apart", "eV": {"r²SCAN+rVV10": -1.97, "optB88-vdW": -1.57, "rev-vdW-DF2": -1.47}, "agreement": "The slab's 3 methods with dispersion agree on the sign, and span 0.50 eV, or 25% of r²SCAN+rVV10's value."}], "states": [{"state": "the reaction's top", "energy_eV": -0.07, "lengths_Å": {"Al178–O152": 2.77, "Al178–C179": 1.97, "C179–Ru91": 2.49}, "height_of_its_Al_above_the_undisturbed_layer's_highest_heavy_atom_Å": 0.0, "bonded_neighbours_Å": {"Ru91": "C179 2.49, 9 Ru at 2.58 to 2.73", "O152": "C151 1.27, Ru86 2.28", "Al178": "C183 1.96, C179 1.97, C187 1.98", "C179": "H182 1.09, H180 1.09, H181 1.11, Al178 1.97, Ru91 2.49"}, "bader_charges_e": {"Ru91": 0.08, "O152": -1.23, "Al178": 2.35, "C179": -0.83}, "work_function_eV": 3.22, "dipole_e_Å": 1.61}, {"state": "the products on the surface", "energy_eV": -1.97, "lengths_Å": {"Al178–O152": 1.88, "Al178–C179": 3.99, "C179–Ru91": 2.29}, "height_of_its_Al_above_the_undisturbed_layer's_highest_heavy_atom_Å": -0.7, "bonded_neighbours_Å": {"Ru91": "C179 2.29, 9 Ru at 2.57 to 2.71", "O152": "C151 1.32, Al178 1.88, Ru86 2.36", "Al178": "O152 1.88, O111 1.88, C187 1.98, C183 1.98", "C179": "H181 1.11, H180 1.11, H182 1.12, Ru96 2.24, Ru92 2.25, Ru91 2.29"}, "bader_charges_e": {"Ru91": 0.1, "O152": -1.36, "Al178": 2.47, "C179": -0.4}, "work_function_eV": 3.08, "dipole_e_Å": 1.74}], "notes_on_the_results": {"doubts": ["Its saddle wasn't followed down to the reactants and the products."]}}], "rates": {"celsius": [150, 250, 350], "gas_pressure_Pa": 10, "log10_collisions_with_a_site_per_second": [4.5, 4.4, 4.4], "the_whole_molecule": {"vibrations": "estimated", "entropy_of_adsorption_J_per_mol_K_at_250_C_and_1_bar": -189, "desorption": {"log10_prefactor_per_second_at_250_C": 18.1, "arrhenius_activation_energy_eV_at_250_C": {"r²SCAN+rVV10": 0.63, "optB88-vdW": 0.69}, "log10_rate_constant_per_second": {"r²SCAN+rVV10": [10.6, 12.1, 13.0], "rev-vdW-DF2": [12.4, "at once", "at once"], "optB88-vdW": [9.9, 11.5, 12.5], "spread": [2.5, null, null]}}, "log10_share_of_sites_taken_if_it_did_not_react": {"r²SCAN+rVV10": [-6.1, -7.6, -8.6], "rev-vdW-DF2": [-7.9, -9.1, -9.8], "optB88-vdW": [-5.4, -7.1, -8.1], "spread": [2.5, 2.0, 1.7]}}, "reactions": [{"equation": "AlMe₃ → AlMe₂* + Me*"}, {"equation": "AlMe₃ → C₃H₈Al* + H*, by C–H scission", "note": "By r²SCAN+rVV10 at 150 °C its H could return within a second, so its rate holds only if that H is carried off.", "vibrations": "estimated", "over_its_transition_state_from_the_bound_molecule": {"log10_prefactor_per_second_at_250_C": 10.2, "arrhenius_activation_energy_eV_at_250_C": {"r²SCAN+rVV10": 0.13, "rev-vdW-DF2": 0.34, "optB88-vdW": 0.5}, "log10_rate_constant_per_second": {"r²SCAN+rVV10": [8.7, 9.0, 9.2], "rev-vdW-DF2": [6.1, 6.9, 7.5], "optB88-vdW": [4.3, 5.4, 6.2], "spread": [4.4, 3.6, 3.0]}}, "log10_reverse_rate_constant_per_second": {"r²SCAN+rVV10": [4.7, 6.2, 7.3], "rev-vdW-DF2": [4.9, 6.4, 7.5], "optB88-vdW": [5.0, 6.5, 7.5], "spread": [0.3, 0.3, 0.2]}, "log10_chance_that_a_colliding_molecule_reacts_before_it_leaves": {"r²SCAN+rVV10": [-1.9, -3.1, -3.8], "rev-vdW-DF2": [-6.2, -6.6, -6.8], "optB88-vdW": [-5.6, -6.1, -6.4], "spread": [4.3, 3.5, 3.0]}, "log10_rate_per_site_per_second_if_it_were_the_only_reaction": {"r²SCAN+rVV10": [2.6, 1.3, 0.6], "rev-vdW-DF2": [-1.8, -2.2, -2.4], "optB88-vdW": [-1.2, -1.7, -2.0], "spread": [4.4, 3.5, 3.0]}}, {"equation": "[C₂H₃O₂]* + AlMe₃ → Me* + [C₂H₃O₂]AlMe₂*, where the inhibitor's group is in square brackets", "vibrations": "estimated", "over_its_transition_state_from_the_bound_molecule": {"log10_prefactor_per_second_at_250_C": 10.8, "log10_rate_constant_per_second": {"r²SCAN+rVV10": [3.5, 4.9, 5.8], "rev-vdW-DF2": [1.3, 3.1, 4.4], "optB88-vdW": [0.7, 2.6, 4.0], "spread": [2.8, 2.3, 1.8]}}, "log10_rate_per_site_per_second_if_it_were_the_only_reaction": {"r²SCAN+rVV10": [-2.6, -2.8, -2.9], "rev-vdW-DF2": [-6.6, -5.9, -6.2], "optB88-vdW": [-4.7, -4.4, -5.3], "spread": [4.0, 3.1, 3.3]}}]}}, "run_times": ["annealing of the layer with the learned potential PET-MAD and D3(BJ), 2 runs (177 to 184 atoms): 504 to 628 s each on 16 vCPUs (AMD EPYC).", "search for the precursor's poses on the layer with the learned potential PET-MAD and D3(BJ), 2 runs (190 to 197 atoms): 1,150 to 1,230 s each on 16 vCPUs (AMD EPYC).", "search for the precursor's reaction in the layer with the learned potential PET-MAD and D3(BJ), 7 runs (190 to 197 atoms): 2,532 to 6,039 s each on 16 vCPUs (AMD EPYC, Intel Xeon).", "r²SCAN+rVV10 relaxation of a molecule in the DFT code, with the learned potential PET-MAD choosing the steps (13 atoms): 16 s on 8 vCPUs (AMD EPYC).", "r²SCAN+rVV10 single point of a molecule in the DFT code, with a search for lower electronic states (13 atoms): 25 s on 8 vCPUs (AMD EPYC).", "r²SCAN+rVV10 relaxation, with the learned potential PET-MAD choosing the steps, 13 runs (177 to 197 atoms): 134 to 2,110 s each on 16 vCPUs (AMD EPYC, Intel Xeon).", "anneals by molecular dynamics, and relaxations with a learned potential, and not DFT, 7 runs (190 to 197 atoms): 153 to 304 s each on one shared H100.", "r²SCAN+rVV10 single point, with a search for lower electronic states, 14 runs (177 to 197 atoms): 1,734 to 6,466 s each on 16 vCPUs (AMD EPYC, Intel Xeon).", "r²SCAN+rVV10 held relaxation, with the learned potential PET-MAD choosing the steps, 3 runs (190 to 197 atoms): 379 to 574 s each on 16 vCPUs (AMD EPYC, Intel Xeon).", "r²SCAN+rVV10 search for a saddle in the DFT code, with the learned potential PET-MAD choosing the steps, 4 runs (190 to 197 atoms): 933 to 2,669 s each on 16 vCPUs (AMD EPYC, Intel Xeon).", "rev-vdW-DF2 single point, with a search for lower electronic states, 13 runs (177 to 197 atoms): 836 to 3,215 s each on 16 vCPUs (AMD EPYC, Intel Xeon).", "optB88-vdW single point, with a search for lower electronic states, 14 runs (177 to 197 atoms): 818 to 3,208 s each on 16 vCPUs (AMD EPYC, Intel Xeon).", "rev-vdW-DF2 single point of a molecule in the DFT code, with a search for lower electronic states (13 atoms): 20 s on 8 vCPUs (AMD EPYC).", "optB88-vdW single point of a molecule in the DFT code, with a search for lower electronic states (13 atoms): 19 s on 8 vCPUs (AMD EPYC).", "a run of the DFT code that needed more memory (197 atoms): 2,487 s on 16 vCPUs (Intel Xeon).", "rev-vdW-DF2 single point, with a search for lower electronic states (197 atoms): 384 s on 32 vCPUs (AMD EPYC).", "search for the precursor's way in between the inhibitors with the learned potential PET-MAD and D3(BJ) (190 atoms): 793 s on 16 vCPUs (AMD EPYC)."]}